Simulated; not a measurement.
{"series": "A molecule breaks one of its bonds on a bare surface (the surface: a free monolayer of WS₂)", "what_changes": "the etchant", "about": "These values are gathered from the members' own records, and the series may have further members that aren't given here. A pair of members is compared in the methods that have both. The methods disagree on it if two put it in opposite orders, each by more than any stated margin, and it's otherwise too close to tell if one is within that margin. Signs are counted likewise. A percentage is null where the mean size is within the margin. Agreement between methods doesn't show that they're right.", "quantities": [{"quantity": "the largest rise on the whole way from the reactants to the products, any desorption included, in eV", "methods_and_checks": ["Plane-wave PAW DFT on slabs in VASP 6.6.1, with no zero-point terms. A learned potential proposed the structures, r²SCAN+rVV10 converged them, and any other method is a single point on those. This sort of step hasn't been checked against measurements. Where 17 saddles from the same search were set against experiments, mostly for small molecules on silicon and metals, r²SCAN+rVV10's energy from the gas was off by 0.38 eV on average (70% of their mean size), and too low in 16. These checks, and any counts of repeated searches, are from calculations in our DFT code, another code. The quickest 26 of 28 steps that were searched afresh in both codes had the same sort of outcome, though in one a search found only a part of the path. Their r²SCAN+rVV10 barriers and other energies differed by a mean 0.018 eV (under 2%), and by at most 0.05 eV but for two reaction energies (0.13 and 0.28 eV), whose searches probably found different products. The other 2 weren't compared. RPBE has no dispersion term, so can put a state that dispersion binds, as it does a large adsorbed molecule, far too high. The methods' agreement is therefore also counted without it."], "members": [{"member": "ClF₃", "r²SCAN+rVV10": 0.38, "HSE06-D3(BJ)": 0.77, "rev-vdW-DF2": 0.18, "RPBE": 0.34}, {"member": "F₂", "note": "No saddle was found.", "r²SCAN+rVV10": 0.0}, {"member": "O₂", "note": "No path was found."}]}, {"quantity": "the adsorption energy, in eV", "methods_and_checks": ["Plane-wave PAW DFT on slabs in VASP 6.6.1, with no zero-point terms. A learned potential proposed the structures, r²SCAN+rVV10 converged them, and any other method is a single point on those. This sort of step hasn't been checked against measurements. Where 17 saddles from the same search were set against experiments, mostly for small molecules on silicon and metals, r²SCAN+rVV10's energy from the gas was off by 0.38 eV on average (70% of their mean size), and too low in 16. These checks, and any counts of repeated searches, are from calculations in our DFT code, another code. The quickest 26 of 28 steps that were searched afresh in both codes had the same sort of outcome, though in one a search found only a part of the path. Their r²SCAN+rVV10 barriers and other energies differed by a mean 0.018 eV (under 2%), and by at most 0.05 eV but for two reaction energies (0.13 and 0.28 eV), whose searches probably found different products. The other 2 weren't compared. RPBE has no dispersion term, so can put a state that dispersion binds, as it does a large adsorbed molecule, far too high. The methods' agreement is therefore also counted without it."], "members": [{"member": "ClF₃", "r²SCAN+rVV10": -0.37, "HSE06-D3(BJ)": -0.33, "rev-vdW-DF2": -0.4, "RPBE": 0.07}, {"member": "O₂", "r²SCAN+rVV10": -0.11, "HSE06-D3(BJ)": -0.12, "rev-vdW-DF2": -0.1, "RPBE": 0.06}], "agreement": {"margin": 0.03, "all methods but RPBE": {"on_each_member's_sign": {"agree": 2, "disagree": 0}, "on_each_pair's_order": {"agree": 1, "disagree": 0}}, "all methods": {"on_each_member's_sign": {"agree": 0, "disagree": 2}, "on_each_pair's_order": {"agree": 0, "disagree": 0, "too_close_to_tell": 1}}, "HSE06-D3(BJ) against r²SCAN+rVV10": {"on_each_member's_sign": {"agree": 2, "disagree": 0}, "on_each_pair's_order": {"agree": 1, "disagree": 0}, "mean_difference": 0.015, "mean_absolute_difference_as_percent_of_the_mean_size": 10.4, "mean_absolute_difference_in_changes_between_members_as_percent_of_their_mean_size": 19.2}, "rev-vdW-DF2 against r²SCAN+rVV10": {"on_each_member's_sign": {"agree": 2, "disagree": 0}, "on_each_pair's_order": {"agree": 1, "disagree": 0}, "mean_difference": -0.01, "mean_absolute_difference_as_percent_of_the_mean_size": 8.3, "mean_absolute_difference_in_changes_between_members_as_percent_of_their_mean_size": 15.4}, "RPBE against r²SCAN+rVV10": {"on_each_member's_sign": {"agree": 0, "disagree": 2}, "on_each_pair's_order": {"agree": 0, "disagree": 0, "too_close_to_tell": 1}, "mean_difference": 0.305, "mean_absolute_difference_as_percent_of_the_mean_size": 127.1, "mean_absolute_difference_in_changes_between_members_as_percent_of_their_mean_size": 103.8}}}, {"quantity": "the reaction energy, in eV", "methods_and_checks": ["Plane-wave PAW DFT on slabs in VASP 6.6.1, with no zero-point terms. A learned potential proposed the structures, r²SCAN+rVV10 converged them, and any other method is a single point on those. This sort of step hasn't been checked against measurements. Where 17 saddles from the same search were set against experiments, mostly for small molecules on silicon and metals, r²SCAN+rVV10's energy from the gas was off by 0.38 eV on average (70% of their mean size), and too low in 16. These checks, and any counts of repeated searches, are from calculations in our DFT code, another code. The quickest 26 of 28 steps that were searched afresh in both codes had the same sort of outcome, though in one a search found only a part of the path. Their r²SCAN+rVV10 barriers and other energies differed by a mean 0.018 eV (under 2%), and by at most 0.05 eV but for two reaction energies (0.13 and 0.28 eV), whose searches probably found different products. The other 2 weren't compared. RPBE has no dispersion term, so can put a state that dispersion binds, as it does a large adsorbed molecule, far too high. The methods' agreement is therefore also counted without it. A member's note names its product. In a plain one just one of the gas's bonds has parted, no halogen has taken the site of one of the surface's anions, and no two of those have bonded. A product that has reacted further can lie far lower, and so doesn't compare with plain ones."], "members": [{"member": "ClF₃", "note": "Its path ends as ClF₂ (near the surface, with no covalent bond to it) + F (on 1 S), where the ClF₂ is held as an anion, with a Bader charge of -0.8. It's to the lowest product found. The path's own is -0.31 eV in r²SCAN+rVV10. The lowest product found with no other bond of the gas parted is another form of ClF₂ (near the surface, with no covalent bond to it) + F (on 1 S), where the ClF₂ is held as an anion, with a Bader charge of -0.8.", "r²SCAN+rVV10": -0.48, "HSE06-D3(BJ)": -0.41, "rev-vdW-DF2": -0.54, "RPBE": 0.18}, {"member": "F₂", "note": "Its path ends as 2 F (together on 1 S).", "r²SCAN+rVV10": -1.76, "HSE06-D3(BJ)": -1.52, "rev-vdW-DF2": -1.68, "RPBE": -0.99}, {"member": "O₂", "note": "It ends as 2 O (each on 1 S).", "r²SCAN+rVV10": -0.78, "HSE06-D3(BJ)": -0.65, "rev-vdW-DF2": -0.75, "RPBE": -0.2}], "agreement": {"margin": 0.03, "all methods but RPBE": {"on_each_member's_sign": {"agree": 3, "disagree": 0}, "on_each_pair's_order": {"agree": 3, "disagree": 0}}, "all methods": {"on_each_member's_sign": {"agree": 2, "disagree": 1}, "on_each_pair's_order": {"agree": 3, "disagree": 0}}, "HSE06-D3(BJ) against r²SCAN+rVV10": {"on_each_member's_sign": {"agree": 3, "disagree": 0}, "on_each_pair's_order": {"agree": 3, "disagree": 0}, "mean_difference": 0.147, "mean_absolute_difference_as_percent_of_the_mean_size": 14.6, "mean_absolute_difference_in_changes_between_members_as_percent_of_their_mean_size": 13.3}, "rev-vdW-DF2 against r²SCAN+rVV10": {"on_each_member's_sign": {"agree": 3, "disagree": 0}, "on_each_pair's_order": {"agree": 3, "disagree": 0}, "mean_difference": 0.0167, "mean_absolute_difference_as_percent_of_the_mean_size": 5.6, "mean_absolute_difference_in_changes_between_members_as_percent_of_their_mean_size": 10.9}, "RPBE against r²SCAN+rVV10": {"on_each_member's_sign": {"agree": 2, "disagree": 1}, "on_each_pair's_order": {"agree": 3, "disagree": 0}, "mean_difference": 0.67, "mean_absolute_difference_as_percent_of_the_mean_size": 66.6, "mean_absolute_difference_in_changes_between_members_as_percent_of_their_mean_size": 14.8}}}]}